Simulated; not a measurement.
{"formula": "Na2B4O7", "space_group": "P-1", "property": "relaxed structure and ground state", "method": {"name": "vdW-DF2", "program": "VASP 6.6.1", "in_general": "The crystal is relaxed with density functional theory in VASP, a plane-wave PAW code, using vdW-DF2, a nonlocal van der Waals functional, with spin. DFT starts from a learned potential's guess (PET-MAD or PET-OMat) where that lies near the starting structure, and from the starting structure too where the guess goes far. A few collinear magnetic orders are tried wherever a moment survives, and the relaxation keeps the starting symmetry unless such an order lowers it. All this is at 0 K, for perfectly ordered crystals, without zero-point energy, spin–orbit coupling or a Hubbard U. VASP gives the energies, forces and stresses, and our own optimiser moves the atoms and the cell, with the stress corrected for the finite cutoff."}, "structure": {"cell": {"a": 6.615, "b": 8.722, "c": 10.594, "alpha": 93.41, "beta": 94.73, "gamma": 90.76}, "sites": [["Na", "2i", 0.0261, 0.0414, 0.2669], ["Na", "2i", 0.0596, 0.5777, 0.6441], ["Na", "2i", 0.3238, 0.1578, 0.4798], ["Na", "2i", 0.3895, 0.3665, 0.8856], ["B", "2i", 0.1096, 0.3198, 0.0765], ["B", "2i", 0.1538, 0.7451, 0.0932], ["B", "2i", 0.1708, 0.7793, 0.4771], ["B", "2i", 0.2503, 0.74, 0.8701], ["B", "2i", 0.3435, 0.5564, 0.3679], ["B", "2i", 0.3817, 0.817, 0.3011], ["B", "2i", 0.43, 0.3238, 0.2289], ["B", "2i", 0.4486, 0.9474, 0.7804], ["O", "2i", 0.0259, 0.8198, 0.5491], ["O", "2i", 0.0269, 0.7066, 0.8368], ["O", "2i", 0.05, 0.2985, 0.9455], ["O", "2i", 0.1886, 0.8091, 0.2141], ["O", "2i", 0.1949, 0.6133, 0.4456], ["O", "2i", 0.2844, 0.9036, 0.8421], ["O", "2i", 0.3006, 0.7242, 0.0103], ["O", "2i", 0.3054, 0.3644, 0.1095], ["O", "2i", 0.3148, 0.8762, 0.4273], ["O", "2i", 0.3525, 0.4012, 0.3458], ["O", "2i", 0.3601, 0.6349, 0.7891], ["O", "2i", 0.401, 0.1546, 0.2494], ["O", "2i", 0.4522, 0.0958, 0.742], ["O", "2i", 0.4628, 0.6584, 0.3122]], "relaxed_in": "vdW-DF2", "starting_structure": "a measured one from the Crystallography Open Database", "before_relaxation": {"space_group": "P-1", "cell": {"a": 6.549, "b": 8.626, "c": 10.491, "alpha": 93.25, "beta": 94.87, "gamma": 90.84}, "sites": [["Na", "2i", 0.0229, 0.0362, 0.2725], ["Na", "2i", 0.0608, 0.5781, 0.6437], ["Na", "2i", 0.3247, 0.1606, 0.4823], ["Na", "2i", 0.3898, 0.367, 0.8875], ["B", "2i", 0.1079, 0.3192, 0.0778], ["B", "2i", 0.1555, 0.7444, 0.0909], ["B", "2i", 0.1715, 0.7778, 0.4741], ["B", "2i", 0.2507, 0.7399, 0.8685], ["B", "2i", 0.3445, 0.556, 0.3666], ["B", "2i", 0.3817, 0.8155, 0.2994], ["B", "2i", 0.4291, 0.3227, 0.2288], ["B", "2i", 0.4489, 0.9466, 0.7797], ["O", "2i", 0.0253, 0.8189, 0.5449], ["O", "2i", 0.0281, 0.7053, 0.8351], ["O", "2i", 0.049, 0.2966, 0.9473], ["O", "2i", 0.1913, 0.8067, 0.2124], ["O", "2i", 0.1965, 0.6127, 0.4443], ["O", "2i", 0.284, 0.9026, 0.8408], ["O", "2i", 0.3016, 0.7226, 0.008], ["O", "2i", 0.3049, 0.3636, 0.1101], ["O", "2i", 0.3144, 0.8756, 0.4243], ["O", "2i", 0.3513, 0.4007, 0.345], ["O", "2i", 0.3607, 0.6348, 0.7879], ["O", "2i", 0.4005, 0.1544, 0.2497], ["O", "2i", 0.4516, 0.096, 0.7425], ["O", "2i", 0.4653, 0.6584, 0.3116]]}}, "values": {"volume_Å3_per_atom": 11.69, "density_g_per_cm3": 2.2, "formation_energy_eV_per_atom": -2.562, "band_gap_eV": 4.23, "least_direct_gap_eV": 4.28, "magnetic_order": "none"}, "measured": ["Measured at 298 K: a = 6.549 Å, b = 8.626 Å, c = 10.491 Å, α = 93.25°, β = 94.87° and γ = 90.84° (Nishiyasu and Kyono, Journal of Mineralogical and Petrological Sciences, 2023; COD 1570775). The relaxed volume is 3.1% larger. In the measured cell, the relaxed fractional coordinates put every atom within 0.08 Å of its measured place."], "notes_on_the_results": {"notes": ["Relaxed Na₂B₄O₇: space group P-1, 52 atoms in the primitive cell, 11.69 Å³ per atom, 2.20 g/cm³", "Neighbours: Na1 has 6 O at 2.29 to 2.90 Å [1 more O at 3.36 Å]. Na2 has 6 O (5 at 2.30 to 2.45 and 1 at 2.74 Å). Na3 and Na4 have 7 O at 2.32 to 3.07 Å [more O from 3.39 Å]. B1, B2, B3, B5 and B8 have 3 O at 1.31 to 1.48 Å. B4, B6 and B7 have 4 O at 1.45 to 1.52 Å. O1 has 1 B at 1.31 Å and 3 Na (1 at 2.29, 1 at 2.32 and 1 at 2.40 Å). O2, O5, O11 and O12 have 2 B at 1.37 to 1.52 Å (117 to 124° apart) and 2 Na at 2.30 to 2.68 Å. O3, O4, O6 and O7 have 2 B at 1.37 to 1.51 Å (119 to 130° apart) and 1 Na at 2.34 to 2.46 Å. O8 and O14 have 2 B at 1.36 to 1.51 Å (116 to 125° apart) and 2 Na (1 at 2.38 to 2.48 and 1 at 2.90 to 3.07 Å). O9 has 2 B at 1.42 and 1.51 Å (114° apart) and 3 Na (1 at 2.49, 1 at 2.54 and 1 at 2.90 Å). O10 and O13 have 2 B at 1.36 to 1.51 Å (124 to 129° apart) and 2 Na at 2.64 to 2.92 Å. The shortest Na–B distance is 2.70 Å and Na–Na 2.99 Å.", "Formation energy: −2.562 eV per atom, from bcc Na (space group Im-3m), α-rhombohedral B (space group R-3m) and O₂ molecules.", "Magnetism: no moments survive from a start with parallel spins.", "Band gap (vdW-DF2): 4.23 eV, indirect, from the zone-boundary point k = (0, 0.5, −0.5) to Γ. The least direct gap is 4.28 eV, at Γ. Here k is in the reciprocal axes of the conventional cell."]}, "run_times": {"this_calculation": ["The learned potential PET-MAD, first guess at the structure, which DFT may not use (52 atoms): 20 s on 4 vCPUs (Intel Xeon).", "VASP, vdW-DF2 single point, 2 runs (52 atoms): 3.1 min (8 k-points, spin-polarised, light settings) and 9.0 min (40 k-points) on 32 vCPUs.", "The learned potential PET-OMat, finite-difference Hessian to precondition DFT's relaxation (52 atoms): 38 s on 4 vCPUs (AMD EPYC).", "VASP, vdW-DF2 relaxation (52 atoms, 8 k-points, 6 steps): 17 min on 32 vCPUs (AMD EPYC).", "VASP, vdW-DF2 single point with band energies (52 atoms, 18 k-points, bands at 101 k-points): 11 min on 32 vCPUs (Intel Xeon).", "Together these used 22 vCPU-hours."]}}